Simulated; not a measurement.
{"formula": "CaAgTi(PO4)3", "space_group": "R3c", "property": "band gap", "method": {"name": "HSE06, without phonons or spin–orbit coupling", "program": "dft", "known_error": "We have no test on such magnets, and in our tests on 44 magnetic insulators of 3d metals HSE06 missed the measured gap by 0.7 eV on average."}, "notes": ["Coordinates of k are in the reciprocal axes of the conventional cell.", "The remaining notes are on the crystal's structure and ground state.", "r²SCAN can choose the wrong magnetic order, or give one to a crystal that really has none."], "caution": "The crystal's structure or ground state is in some doubt; see the notes after the results.", "values": {"band_gap_eV": 2.09, "gap_type": "indirect", "valence_top_at": "zone-boundary point k = (0, 0, 1.5)", "conduction_bottom_at": "zone-boundary point k = (0, 0.5, 1)", "least_direct_gap_eV": 2.14, "least_direct_gap_at": "zone-boundary point k = (0, 0, 1.5)", "sizes_of_the_largest_moments_within_atomic_spheres_μB": {"Ag": 0.89, "O": 0.12}}, "structure": {"cell": {"a": 8.716, "c": 21.679}, "sites": [["Ag", "6a", 0, 0, 0.0012], ["Ca", "6a", 0, 0, 0.1462], ["Ti", "6a", 0, 0, 0.2978], ["P", "18b", 0.008, 0.2993, 0.4007], ["O", "18b", 0.0005, 0.1854, 0.0665], ["O", "18b", 0.0138, 0.1918, 0.3444], ["O", "18b", 0.1281, 0.444, 0.1284], ["O", "18b", 0.1841, 0.4786, 0.3996]], "relaxed_in": "r²SCAN", "starting_structure": "a calculated one from the Materials Project"}, "ground_state": {"method": "r²SCAN", "program": "dft", "energy_above_hull_meV_per_atom": 100, "band_gap_eV": 0.88, "magnetic_order": "antiferromagnetic", "kind_of_order_is_decided_in_this_method": false}, "notes_on_the_results": {"notes": ["The remaining notes are on the crystal's structure and ground state.", "The magnetic order is undecided, since the states that were compared may fill their orbitals differently."]}, "run_times": {"this_property": ["HSE06 single point with band energies (36 atoms, 16 k-points, bands at 5 k-points, spin-polarised): 2.7 min on 16 vCPUs (AMD EPYC)."]}}